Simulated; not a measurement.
{"formula": "HfZr3Se8", "space_group": "R-3m", "property": "Bader charges", "method": {"name": "r²SCAN+rVV10, with Bader's analysis of the density", "program": "our DFT code", "known_error": "In our tests on over 100 crystals, our DFT code's and VASP's mean charges of an element differed by 0.01 e in the median, and by about 0.3 e at most, in perchlorates, where our DFT code's match a calculation with all the electrons."}, "notes": ["A Bader charge is not an oxidation state: in a salt it's usually smaller, and in an alloy it also counts how the atoms share the space.", "Our own script averages the atoms' charges, and gives any maximum of the density on a bond between two like atoms of a non-metal or metalloid to those atoms.", "The values leave out spin–orbit coupling.", "The remaining notes are on the crystal's structure and ground state.", "With spin–orbit coupling a gap in r²SCAN+rVV10 is usually too narrow, so it needn't be nearer the real one than the gap without."], "caution": "The crystal's structure or ground state is in some doubt; see the notes after the results.", "values": {"mean_charges_e": {"Hf": 2.08, "Zr": 2.04, "Se": -1.03}, "mean_basin_volumes_Å3": {"Hf": 13.1, "Zr": 13.2, "Se": 32.7}}, "structure": {"cell": {"a": 7.564, "c": 19.052}, "sites": [["Hf", "3a", 0, 0, 0], ["Zr", "9e", 0.5, 0, 0], ["Se", "6c", 0, 0, 0.251], ["Se", "18h", 0.1653, 0.8347, 0.082]], "relaxed_in": "r²SCAN+rVV10", "starting_structure": "a calculated one from the Alexandria database"}, "ground_state": {"method": "r²SCAN+rVV10", "program": "our DFT code", "energy_above_hull_meV_per_atom": 10, "magnetic_order": "none"}, "notes_on_the_results": {"notes": ["The remaining notes are on the crystal's structure and ground state.", "The crystal's relaxation began in space group C2/m with 12 atoms in the primitive cell, and ended within 0.03 Å of the higher symmetry of space group R-3m.", "At its size, the gap in r²SCAN+rVV10 is typically 20 to 40% too narrow, by our tests, and can be under half the real one."]}, "run_times": {"this_property": ["Our DFT code, r²SCAN+rVV10 single point with Bader charges (12 atoms, 5×5×5 k-mesh): 14 s on 16 vCPUs (AMD EPYC)."]}}